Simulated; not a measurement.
{"formula": "Ag3AsS4", "space_group": "Pmn2_1", "property": "point defect", "of": {"defect": "F on S's site", "site": ["S", "2a", 0, 0.1029, 0.6101]}, "method": {"name": "r²SCAN supercell at one k-point, searched from several starting structures in PBEsol, corrected for its size, and set against HSE06's band edges", "program": "VASP 6.6.1, with our DFT code for the band edges and the permittivity, and pydefect 0.10.1 for the correction", "known_error": "Twenty donors' levels were 0.15 eV from measured ones on average, but the seven deeper than 0.1 eV were 0.4 off and the worst 1.4; formation energies were 0.5 eV off for Schottky and Frenkel pairs, nearly all in halides, and a like calculation of neutral oxygen vacancies was 0.8 eV off."}, "notes": ["F₂ is taken as no richer than at 1000 K and 1 bar, and all else is at 0 K.", "Only the nearest neighbours are listed, so longer bonds may be left out.", "The remaining notes are on the crystal's structure and ground state.", "r²SCAN puts Cu's and Ag's filled d levels too high, so such a compound's gap is typically 0.6 to 1.1 eV too narrow, and can close."], "caution": "Some of these results are doubtful; see the notes after them.", "values": {"host_band_gap_eV": 1.56, "stable_charges": [1, -1], "further_charges_may_be_stable": true, "transition_levels": [{"charges": "+1/-1", "above_valence_band_eV": 0.83, "below_conduction_band_eV": 0.73}], "formation_energy_with_fermi_level_at_valence_band_top_eV": {"+1": 0.22, "-1": 1.88}, "formation_energy_with_fermi_level_in_mid_gap_eV": 1.0, "growth_for_these_energies": {"favours_the_defect": "most", "chemical_potentials_from_elements_at_0_K_eV": {"F": -2.86, "S": -0.02}, "in_equilibrium_with": ["solid Ag₃AsS₃ from the Materials Project", "solid AsF₃ from the Materials Project", "solid Ag₇AsS₆ from the Materials Project"]}}, "structure": {"cell": {"a": 7.817, "b": 6.987, "c": 6.615}, "sites": [["Ag", "2a", 0, 0.1495, 0], ["Ag", "4b", 0.2327, 0.3096, 0.46], ["As", "2a", 0, 0.8143, 0.4792], ["S", "2a", 0, 0.1029, 0.6101], ["S", "2a", 0, 0.8132, 0.1485], ["S", "4b", 0.2294, 0.6592, 0.5839]], "relaxed_in": "r²SCAN", "starting_structure": "a measured one from the Crystallography Open Database"}, "ground_state": {"method": "r²SCAN", "program": "our DFT code", "energy_above_hull_meV_per_atom": 0, "magnetic_order": "none"}, "notes_on_the_results": {"notes": ["Charges from +1 to −1 were calculated, in a supercell of 48 atoms whose images lie 9.6 Å apart. There, at one mean-value k-point, away from Γ, VASP relaxed eleven defect structures with PBEsol, and then, with r²SCAN, the best at each charge that the defect held. A relaxation stops, often at its first step in the second functional, once it is predicted to gain under 4 meV more in the first or 8 meV in the second, and that gain is counted. One that runs out of steps may have up to 50 meV left. The size correction (after Kumagai and Oba) uses a static permittivity of 9.7 to 10.3 by axis. Of three sites it is on the one that is lowest at a charge of +1, by 0.02 and 0.13 eV in PBEsol. Its other charges were started only there, and on another site its levels may differ.", "Aligned by the mean electrostatic potential, HSE06's valence-band top lies 0.47 eV below r²SCAN's, and its conduction-band bottom 0.25 eV above r²SCAN's, whose gap is 0.85 eV with the supercell's settings. Unless it is said below, a deep level stays put while those edges move, so its depth changes by that edge's shift.", "The level (+1/−1) is where those two charges cross, but the charge 0 may be stable between them, since the search for a trapped electron found only one that has at most a quarter of its orbital on any one atom, and whose depth this method can't give. The charge of −1 may not be stable at all, since the state at a charge of 0 may lie lower.", "At a charge of +1, it has 1 As at 1.77 Å, where S had 1 As at 2.19 Å and 3 Ag at 2.53 to 2.60 Å, and lies 0.8 Å off the site, and 2 Ag atoms have moved 0.7 Å away from the defect's site. At a charge of −1, it has 3 Ag at 2.29 to 2.36 Å, where S had 1 As at 2.19 Å and 3 Ag at 2.53 to 2.60 Å, and lies 1.0 Å off the site.", "These further numbers aren't settled. By r²SCAN's own states, at +1, 0 and −1, (+1/0) lies 0.22 eV inside the conduction band. A carrier in a wide orbital is counted from its band edge there, and moves with it from r²SCAN to HSE06. The energy of an electron in a wide orbital depends on the cell. At its one k-point, the perfect crystal's lowest empty level lies 0.66 eV above the conduction-band bottom. At a charge of 0 the search for a trapped electron found one that is bound by 0.15 eV, but only 18% of it lies on its leading atom. The distortion that traps the electron costs 0.74 eV, so that its light would peak at 0.67 eV."]}, "run_times": {"this_property": ["Our DFT code, r²SCAN single point (16 atoms, 36 k-points): 10 s on 4 vCPUs (AMD EPYC).", "Our DFT code, HSE06 single point with band energies (16 atoms, 54 k-points, bands at 2 k-points): 3.8 min on 16 vCPUs (AMD EPYC).", "Our DFT code, r²SCAN single point with band energies (16 atoms, 54 k-points, bands at 4 k-points): 17 s on 4 vCPUs (AMD EPYC).", "Our DFT code, r²SCAN DFPT Γ-point phonons, permittivity and Born charges with their ground state (16 atoms, 72 k-points, 294-point k-mesh for the density and further k-points of its own for the field's response): 5.4 min on 16 vCPUs (AMD EPYC).", "pydefect, finite-size charge corrections, 13 runs: 1 to 3 s each on 4 vCPUs (AMD EPYC), summing to 28 s.", "Its runs, timed or not, include those on the perfect crystal, and any on an element, but not those behind its hull of competing phases."]}}